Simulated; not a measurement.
{"material": "amorphous Mg₂Ta₂O₇ on monolayer WS₂", "family": "amorphous insulators on monolayer channels", "design": {"channel": "WS2", "host": "Ta", "guest": "Mg", "share": 0.5, "nitrogen": 0}, "what": "one periodic stack of amorphous Mg₂Ta₂O₇ and monolayer WS₂, with two interfaces", "formula": "Mg22Ta22W12H8O81S24", "method": "A stack is periodic, with one perfect trigonal prismatic sheet of 12 formula units between the two faces of a film of the insulator. The film was melted and quenched alone by the learned potential PET-MAD, with every mass set to 25 u, and four hydrogens on each face, which extra anions balance (two H₂O in an oxide). Restraints kept it within 21 Å, the anions apart, and each hydrogen on an anion near its face. That potential, with D3's dispersion, laid the sheet on the film and set the stack's height. Then r²SCAN+rVV10 relaxed its atoms for up to about eight steps at Γ, and r²SCAN at one other k-point lined up the sheet and the film's middle by the potentials at their atoms. The insulator's edges are medians over 6 cells of the glass alone, which PET-MAD quenched and r²SCAN relaxed. They are from PBE0 with 1/ε∞ of exact exchange, in one snapshot of PET-MAD's zero-point and 300 K vibrations. The sheet is cut from the 2H crystal, as r²SCAN+rVV10 relaxes that. Its edges are the free sheet's in HSE06, each moved as spin–orbit coupling moves r²SCAN's. The code is our DFT code, but for the crystal, the spin–orbit shifts and the glass's ε∞, which are VASP's.", "check_against_measurements": {"summary": "This method failed its check, against 20 barriers for holes by photoemission on MoS₂ and WS₂ of one or more layers. A change of insulator was 1.31 eV off (root mean square), where 0.5 was allowed and predicting no change gives 1.28. The values were 1.0 eV off, and the worst, one each of TiO₂ and ZnO, 2.5 eV. Three changes of channel on silica were 0.95 eV off, against 0.57. Six conduction edges by internal photoemission were from 0.4 eV too low to 1.4 eV too high. These figures are from before hydrogen was tethered to the anions in the melt. The channel's gap, which the barrier for electrons subtracts, is unchecked, as are the density, the permittivity and the bonds.", "properties": {}}, "caveats": ["The barriers rest on the dipoles of the film's faces, which the potential and the assumed amount of hydrogen set, and the standard errors leave that out. The potential feels no long-range field, and nothing keeps a film unpolarised. So a stack's barriers are for the film's middle, between faces whose own can differ by 2 eV. An insulator that is grown on a sheet may meet it quite differently, and its screening of the sheet's gap isn't included.", "A stack has a gap if r²SCAN gives it over 0.3 eV at its one k-point. The others are averaged in, and the mean is unsound if they are the majority.", "By our own rule, a cell is partly crystallised if its cations' strongest Bragg peak is over half a perfect crystal's. Glassy ones have 0.15 to 0.4 of it, and some lie between.", "The hybrid's gaps of these glasses can miss those of real films by about 2 eV either way. Silica's is 9.9 eV against a measured 8.9 (Afanas'ev and Stesmans, 2000).", "The quick quench leaves defects in some films, such as molecules of water, or silicon with under four anions."], "this_stack": {"electron_barrier_ev": 1.817, "hole_barrier_ev": 2.386, "r2scan_gap_at_one_k_point_ev": 2.464}, "mean_of_all_stacks": {"electron_barrier_ev": 1.782, "hole_barrier_ev": 2.42, "percent_with_a_gap": 100.0}, "partly_crystallised": false, "strongest_bragg_peak_of_the_cations": 0.261, "closest_pair_across_without_hydrogen": {"atoms": "S–O", "angstrom": 2.87}, "hydrogens_on_no_anion": 0, "oxygens_with_two_or_more_hydrogens": 2, "quench_ps": 15.3, "structure_from_learned_potential": {"lattice_angstrom": [[10.97, 0.0, 0.0], [-5.485, 9.5, 0.0], [0.0, 0.0, 25.009]], "sites_fractional": [["W", 0.178, 0.6541, 0.0595], ["S", 0.8451, 0.3212, 0.9959], ["S", 0.8456, 0.3196, 0.1199], ["W", 0.3446, 0.9871, 0.059], ["S", 0.0118, 0.6547, 0.9971], ["S", 0.0102, 0.6517, 0.1224], ["W", 0.1777, 0.1537, 0.0591], ["S", 0.8477, 0.8223, 0.999], ["S", 0.8439, 0.8202, 0.1224], ["W", 0.3438, 0.4873, 0.0589], ["S", 0.0108, 0.1525, 0.9967], ["S", 0.0124, 0.1556, 0.122], ["W", 0.5109, 0.8209, 0.0594], ["S", 0.1782, 0.4884, 0.9963], ["S", 0.1779, 0.4869, 0.1215], ["W", 0.511, 0.3207, 0.0582], ["S", 0.1773, 0.9866, 0.997], ["S", 0.1797, 0.9888, 0.122], ["W", 0.6768, 0.6539, 0.0593], ["S", 0.3436, 0.3201, 0.9962], ["S", 0.3452, 0.3211, 0.1211], ["W", 0.8451, 0.9887, 0.0602], ["S", 0.5113, 0.6549, 0.9966], ["S", 0.5104, 0.6538, 0.1215], ["W", 0.6782, 0.1539, 0.0584], ["S", 0.3445, 0.8206, 0.9967], ["S", 0.3446, 0.8214, 0.1219], ["W", 0.8449, 0.4875, 0.0588], ["S", 0.5111, 0.1537, 0.996], ["S", 0.5128, 0.1555, 0.1205], ["W", 0.0133, 0.8205, 0.0605], ["S", 0.6786, 0.4887, 0.9962], ["S", 0.6761, 0.4874, 0.1201], ["W", 0.0125, 0.3207, 0.0585], ["S", 0.6789, 0.9869, 0.9969], ["S", 0.6776, 0.9889, 0.1218], ["O", 0.6492, 0.6706, 0.7234], ["O", 0.6962, 0.3161, 0.7567], ["O", 0.2244, 0.1643, 0.6462], ["O", 0.7692, 0.415, 0.2107], ["O", 0.8063, 0.0412, 0.4806], ["O", 0.4216, 0.3953, 0.2657], ["O", 0.3036, 0.9448, 0.5428], ["Mg", 0.1823, 0.0317, 0.715], ["Mg", 0.4954, 0.653, 0.676], ["O", 0.4487, 0.0232, 0.7236], ["Ta", 0.9951, 0.6545, 0.4166], ["O", 0.9289, 0.332, 0.5935], ["O", 0.8729, 0.0476, 0.5928], ["O", 0.6691, 0.1261, 0.397], ["Ta", 0.65, 0.9678, 0.4303], ["O", 0.4538, 0.4741, 0.6287], ["Mg", 0.5264, 0.3065, 0.7884], ["Mg", 0.9198, 0.9091, 0.8527], ["O", 0.7524, 0.7387, 0.5304], ["O", 0.7337, 0.8097, 0.8903], ["O", 0.0481, 0.2858, 0.5048], ["Ta", 0.8425, 0.8023, 0.7068], ["O", 0.5318, 0.3444, 0.4633], ["O", 0.1897, 0.1423, 0.2411], ["Ta", 0.8499, 0.2091, 0.5349], ["O", 0.9399, 0.1272, 0.3735], ["O", 0.6301, 0.7457, 0.2765], ["O", 0.3545, 0.4962, 0.7265], ["O", 0.4393, 0.5365, 0.5167], ["Mg", 0.7269, 0.4322, 0.4843], ["Ta", 0.0936, 0.48, 0.629], ["Mg", 0.5766, 0.2057, 0.6854], ["O", 0.6663, 0.0712, 0.5609], ["Mg", 0.4708, 0.9303, 0.5466], ["Mg", 0.4928, 0.0631, 0.351], ["Mg", 0.3526, 0.842, 0.679], ["O", 0.986, 0.5355, 0.7976], ["O", 0.294, 0.0021, 0.3097], ["O", 0.474, 0.1669, 0.6167], ["Ta", 0.9007, 0.6742, 0.5623], ["O", 0.7911, 0.3026, 0.4952], ["Ta", 0.5188, 0.549, 0.3091], ["Mg", 0.0435, 0.1805, 0.4385], ["O", 0.008, 0.7897, 0.8562], ["O", 0.2369, 0.1321, 0.5394], ["O", 0.5229, 0.4477, 0.8358], ["Ta", 0.3393, 0.3508, 0.685], ["Ta", 0.2923, 0.0588, 0.6001], ["O", 0.3089, 0.0889, 0.4332], ["Ta", 0.0836, 0.747, 0.8011], ["O", 0.248, 0.2191, 0.3462], ["O", 0.4666, 0.3018, 0.7138], ["Ta", 0.6243, 0.827, 0.7714], ["O", 0.4969, 0.2458, 0.3519], ["O", 0.2115, 0.912, 0.6561], ["O", 0.0235, 0.9944, 0.4597], ["Mg", 0.226, 0.6281, 0.3012], ["Ta", 0.1811, 0.9801, 0.4869], ["O", 0.2236, 0.5727, 0.4562], ["O", 0.8669, 0.7257, 0.6416], ["O", 0.9532, 0.2182, 0.2704], ["O", 0.8175, 0.4936, 0.4112], ["O", 0.9224, 0.6157, 0.4947], ["O", 0.4542, 0.1299, 0.8284], ["O", 0.7275, 0.9104, 0.6943], ["Ta", 0.527, 0.8385, 0.3057], ["O", 0.1655, 0.8078, 0.4565], ["Mg", 0.0919, 0.8554, 0.318], ["O", 0.1955, 0.6467, 0.6718], ["O", 0.0751, 0.5104, 0.2516], ["Ta", 0.2387, 0.4535, 0.5001], ["O", 0.2553, 0.3254, 0.4472], ["Mg", 0.8199, 0.1868, 0.3298], ["O", 0.2043, 0.4237, 0.825], ["Mg", 0.0457, 0.7089, 0.6667], ["O", 0.5246, 0.6815, 0.8201], ["O", 0.4523, 0.872, 0.3733], ["Ta", 0.8855, 0.3814, 0.7523], ["O", 0.5066, 0.2081, 0.2431], ["Mg", 0.0504, 0.1368, 0.3057], ["O", 0.4541, 0.7683, 0.7287], ["O", 0.2092, 0.2139, 0.7497], ["Ta", 0.1001, 0.2462, 0.7994], ["O", 0.1363, 0.346, 0.6602], ["O", 0.4865, 0.8934, 0.6232], ["O", 0.3777, 0.7965, 0.2638], ["Mg", 0.6862, 0.4157, 0.3541], ["O", 0.0116, 0.6118, 0.5969], ["Ta", 0.6859, 0.9924, 0.6324], ["O", 0.9383, 0.2448, 0.7677], ["Ta", 0.3957, 0.2915, 0.4134], ["O", 0.3923, 0.6174, 0.3271], ["O", 0.8249, 0.3772, 0.3184], ["O", 0.5873, 0.9612, 0.8065], ["O", 0.6005, 0.7438, 0.6092], ["Mg", 0.895, 0.9257, 0.3807], ["Mg", 0.822, 0.7576, 0.2757], ["Mg", 0.0296, 0.1379, 0.6442], ["O", 0.9565, 0.7804, 0.3861], ["O", 0.97, 0.6986, 0.2693], ["O", 0.7025, 0.5619, 0.303], ["Mg", 0.3282, 0.6042, 0.7872], ["O", 0.7001, 0.5066, 0.5653], ["O", 0.6306, 0.034, 0.297], ["O", 0.9679, 0.7346, 0.7387], ["O", 0.9638, 0.932, 0.3069], ["Ta", 0.416, 0.9701, 0.794], ["O", 0.211, 0.9348, 0.7761], ["O", 0.1246, 0.6619, 0.3636], ["O", 0.9388, 0.4587, 0.6864], ["O", 0.2135, 0.5184, 0.5692], ["Ta", 0.5862, 0.5986, 0.5665], ["Mg", 0.8891, 0.9407, 0.5262], ["Mg", 0.3137, 0.7653, 0.4284], ["O", 0.2702, 0.7602, 0.813], ["O", 0.7183, 0.1473, 0.6696], ["O", 0.8171, 0.8697, 0.785], ["O", 0.043, 0.1115, 0.851], ["Ta", 0.9088, 0.5054, 0.2633], ["O", 0.4905, 0.8707, 0.4756], ["O", 0.9904, 0.9885, 0.6964], ["O", 0.5067, 0.4769, 0.3786], ["Ta", 0.3485, 0.1875, 0.2893], ["O", 0.0261, 0.8703, 0.55], ["O", 0.6866, 0.8562, 0.3845], ["H", 0.6707, 0.3456, 0.22], ["H", 0.5245, 0.1303, 0.241], ["H", 0.2012, 0.2057, 0.2123], ["H", 0.0018, 0.3069, 0.2514], ["H", 0.5271, 0.5399, 0.8265], ["H", 0.4734, 0.4181, 0.8693], ["H", 0.6446, 0.7534, 0.8703], ["H", 0.7167, 0.7842, 0.9276]]}, "structure_after_r2scan": {"lattice_angstrom": [[10.97, 0.0, 0.0], [-5.485, 9.5, 0.0], [0.0, 0.0, 25.009]], "sites_fractional": [["W", 0.2496, 0.7283, 0.0575], ["S", 0.9167, 0.3956, 0.9939], ["S", 0.9169, 0.3953, 0.1192], ["W", 0.4154, 0.0614, 0.0564], ["S", 0.0835, 0.7285, 0.9944], ["S", 0.0823, 0.728, 0.1201], ["W", 0.2492, 0.2278, 0.0571], ["S", 0.9171, 0.8967, 0.9947], ["S", 0.9163, 0.8952, 0.1201], ["W", 0.4142, 0.5602, 0.0581], ["S", 0.0825, 0.2283, 0.9944], ["S", 0.0831, 0.2291, 0.12], ["W", 0.5823, 0.8968, 0.058], ["S", 0.2497, 0.5619, 0.9946], ["S", 0.2484, 0.5612, 0.1207], ["W", 0.583, 0.3957, 0.0569], ["S", 0.2486, 0.0614, 0.9938], ["S", 0.2498, 0.0612, 0.1197], ["W", 0.7495, 0.7291, 0.0571], ["S", 0.4154, 0.3951, 0.9944], ["S", 0.416, 0.3937, 0.1203], ["W", 0.9159, 0.0625, 0.0575], ["S", 0.579, 0.7281, 0.9967], ["S", 0.5825, 0.7286, 0.1205], ["W", 0.7498, 0.2288, 0.0567], ["S", 0.4158, 0.8944, 0.9943], ["S", 0.4153, 0.8962, 0.1204], ["W", 0.9159, 0.5621, 0.0568], ["S", 0.5829, 0.229, 0.9938], ["S", 0.5818, 0.227, 0.1184], ["W", 0.0832, 0.8951, 0.0571], ["S", 0.7494, 0.5628, 0.994], ["S", 0.7495, 0.5636, 0.1193], ["W", 0.0832, 0.3956, 0.057], ["S", 0.7491, 0.0614, 0.9945], ["S", 0.7498, 0.0634, 0.1205], ["O", 0.6311, 0.652, 0.7224], ["O", 0.678, 0.2954, 0.7582], ["O", 0.2074, 0.1451, 0.6462], ["O", 0.745, 0.3966, 0.2082], ["O", 0.791, 0.0246, 0.4817], ["O", 0.3972, 0.3762, 0.2668], ["O", 0.2866, 0.9246, 0.5429], ["Mg", 0.1661, 0.0111, 0.7152], ["Mg", 0.4757, 0.6332, 0.6762], ["O", 0.4344, 0.0036, 0.7243], ["Ta", 0.9765, 0.6346, 0.4165], ["O", 0.9102, 0.3149, 0.5937], ["O", 0.8555, 0.0291, 0.5941], ["O", 0.6473, 0.1047, 0.3966], ["Ta", 0.6349, 0.9501, 0.431], ["O", 0.439, 0.4535, 0.6293], ["Mg", 0.5076, 0.283, 0.79], ["Mg", 0.9099, 0.8881, 0.8529], ["O", 0.7366, 0.7195, 0.5312], ["O", 0.7261, 0.7873, 0.8899], ["O", 0.0301, 0.2669, 0.5063], ["Ta", 0.8257, 0.7801, 0.7075], ["O", 0.5132, 0.3248, 0.463], ["O", 0.1631, 0.1231, 0.2428], ["Ta", 0.8314, 0.1919, 0.5352], ["O", 0.914, 0.1056, 0.3754], ["O", 0.6041, 0.7283, 0.2771], ["O", 0.3357, 0.4761, 0.7265], ["O", 0.4224, 0.517, 0.5173], ["Mg", 0.7079, 0.4138, 0.485], ["Ta", 0.0761, 0.4602, 0.6298], ["Mg", 0.5598, 0.1863, 0.6862], ["O", 0.6492, 0.0539, 0.5621], ["Mg", 0.4547, 0.9109, 0.5477], ["Mg", 0.4668, 0.0424, 0.3534], ["Mg", 0.336, 0.8228, 0.6799], ["O", 0.9708, 0.5121, 0.797], ["O", 0.2708, 0.9826, 0.3096], ["O", 0.4563, 0.1444, 0.6175], ["Ta", 0.8847, 0.654, 0.5628], ["O", 0.7719, 0.2825, 0.4941], ["Ta", 0.4942, 0.5298, 0.3098], ["Mg", 0.0218, 0.1607, 0.4396], ["O", 0.9959, 0.7676, 0.857], ["O", 0.2209, 0.1127, 0.5392], ["O", 0.5012, 0.4227, 0.8376], ["Ta", 0.3225, 0.3307, 0.6855], ["Ta", 0.275, 0.038, 0.6003], ["O", 0.2926, 0.0684, 0.4331], ["Ta", 0.0678, 0.7226, 0.8016], ["O", 0.2254, 0.1973, 0.3473], ["O", 0.4474, 0.2795, 0.7152], ["Ta", 0.61, 0.8083, 0.7722], ["O", 0.4746, 0.2264, 0.3517], ["O", 0.1945, 0.8921, 0.6563], ["O", 0.0062, 0.9755, 0.4602], ["Mg", 0.1963, 0.5994, 0.3003], ["Ta", 0.1636, 0.9606, 0.487], ["O", 0.2066, 0.5536, 0.4578], ["O", 0.85, 0.7042, 0.6418], ["O", 0.9286, 0.1996, 0.2724], ["O", 0.7938, 0.4799, 0.4119], ["O", 0.9086, 0.5952, 0.4954], ["O", 0.4341, 0.1048, 0.8294], ["O", 0.713, 0.8933, 0.6957], ["Ta", 0.4953, 0.8171, 0.3041], ["O", 0.1474, 0.7878, 0.4559], ["Mg", 0.068, 0.8392, 0.3157], ["O", 0.179, 0.6269, 0.673], ["O", 0.0432, 0.4866, 0.2505], ["Ta", 0.2218, 0.4336, 0.5012], ["O", 0.235, 0.3039, 0.4481], ["Mg", 0.7923, 0.1656, 0.3306], ["O", 0.1919, 0.402, 0.8266], ["Mg", 0.0284, 0.6877, 0.6676], ["O", 0.5106, 0.6609, 0.8201], ["O", 0.4287, 0.8504, 0.3731], ["Ta", 0.8666, 0.3576, 0.7522], ["O", 0.4836, 0.1891, 0.2428], ["Mg", 0.0266, 0.1188, 0.3075], ["O", 0.4386, 0.7492, 0.7298], ["O", 0.1892, 0.1923, 0.7492], ["Ta", 0.0845, 0.2259, 0.8006], ["O", 0.1176, 0.3255, 0.661], ["O", 0.4714, 0.8753, 0.6244], ["O", 0.3449, 0.7718, 0.2626], ["Mg", 0.6617, 0.3992, 0.3551], ["O", 0.9975, 0.5944, 0.5973], ["Ta", 0.6707, 0.9748, 0.6338], ["O", 0.9245, 0.2252, 0.7681], ["Ta", 0.3748, 0.2707, 0.414], ["O", 0.3664, 0.5974, 0.327], ["O", 0.7953, 0.3564, 0.3182], ["O", 0.5728, 0.9415, 0.8075], ["O", 0.5836, 0.7241, 0.6098], ["Mg", 0.8751, 0.9053, 0.382], ["Mg", 0.7959, 0.7396, 0.277], ["Mg", 0.0117, 0.118, 0.6461], ["O", 0.9437, 0.7642, 0.3851], ["O", 0.944, 0.6797, 0.2681], ["O", 0.6785, 0.5436, 0.3031], ["Mg", 0.3133, 0.5834, 0.7885], ["O", 0.684, 0.4868, 0.5653], ["O", 0.6003, 0.0127, 0.2962], ["O", 0.9505, 0.712, 0.7393], ["O", 0.9385, 0.9138, 0.3073], ["Ta", 0.3995, 0.9472, 0.7943], ["O", 0.1946, 0.9086, 0.7742], ["O", 0.0968, 0.6278, 0.3636], ["O", 0.9209, 0.438, 0.6867], ["O", 0.1972, 0.4981, 0.5706], ["Ta", 0.5695, 0.5787, 0.5673], ["Mg", 0.872, 0.9219, 0.5275], ["Mg", 0.2977, 0.7455, 0.4304], ["O", 0.2554, 0.7384, 0.8141], ["O", 0.7034, 0.1294, 0.6716], ["O", 0.802, 0.8453, 0.7856], ["O", 0.0288, 0.0911, 0.8519], ["Ta", 0.8789, 0.4852, 0.2632], ["O", 0.4754, 0.8538, 0.4762], ["O", 0.9734, 0.9656, 0.6964], ["O", 0.4827, 0.4572, 0.379], ["Ta", 0.3252, 0.1675, 0.2893], ["O", 0.0094, 0.8512, 0.5503], ["O", 0.6669, 0.833, 0.3874], ["H", 0.647, 0.3275, 0.219], ["H", 0.5092, 0.116, 0.2435], ["H", 0.1681, 0.1844, 0.2142], ["H", 0.9743, 0.2872, 0.2532], ["H", 0.508, 0.5157, 0.8281], ["H", 0.4529, 0.3949, 0.8715], ["H", 0.6393, 0.731, 0.8688], ["H", 0.6962, 0.7838, 0.9265]]}, "definitions": "The barrier for holes is the channel's valence edge less the insulator's, and that for electrons is the insulator's conduction edge less the channel's. By our own rule, the glass's valence edge passes over one filled level for every 20 anions, which in oxides usually puts it 0.2 to 0.7 eV under the highest, and with nitrogen can put it further. Its conduction edge passes over up to as many empty levels that are spread over fewer than ten atoms.", "run_times": ["r²SCAN and HSE06 on the channel in our DFT code, 2 runs (3 to 12 atoms): 22 to 28 s each on 16 vCPUs (AMD EPYC, Intel Xeon).", "melt, quench and vibrations of the glass with PET-MAD, 6 runs (110 atoms): 1,496 to 3,610 s each on 4 vCPUs (AMD EPYC).", "r²SCAN relaxation of the glass in our DFT code, 6 runs (110 atoms): 138 to 618 s each on 16 vCPUs (AMD EPYC, Intel Xeon).", "levels of the glass in our DFT code, once with HSE06 and twice with dielectric-dependent PBE0, 6 runs (110 atoms): 251 to 332 s each on 16 vCPUs (AMD EPYC).", "melt and quench of the film with PET-MAD, 16 runs (133 atoms): 2,240 to 2,686 s each on 4 vCPUs (AMD EPYC).", "relaxation of the sheet on the film with PET-MAD and D3, 16 runs (169 atoms): 433 to 660 s each on 4 vCPUs (AMD EPYC).", "r²SCAN+rVV10 relaxation of the stack in our DFT code, 16 runs (169 atoms): 65 to 116 s each on 16 vCPUs (AMD EPYC, Intel Xeon)."]}